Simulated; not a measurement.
{"formula": "K4P2O7", "space_group": "P6_3/mmc", "property": "electronic permittivity and Born charges", "method": {"name": "HSE06 perturbation theory, with the ions held, on the structure from r²SCAN", "program": "dft", "known_error": "In our tests of HSE06 on 19 crystals without moments, the electronic permittivity was typically 2% from the measured one, and at worst 35% too low."}, "notes": ["The indices and the reflectance, at normal incidence, hold well below the gap and above the vibrations, and the polarisability is by Clausius and Mossotti's relation. A single permittivity is a mean over directions, and the single index and the reflectance follow from the mean electronic permittivity. The principal indices are listed lowest first, and the birefringence is their spread.", "Tensors have x along a and y in the plane of a and b, and a Born tensor is that of the atom at its site's listed position, with a row for each direction of the field. An element's sites are numbered in the structure's order.", "The remaining notes are on the crystal's structure and ground state.", "A real form can lie above another if it is made at high pressure or temperature. DFT can also misrank two forms, as r²SCAN puts rutile above anatase, and hcp Co above bcc.", "The gap in r²SCAN is typically 20 to 30% too narrow, by our tests."], "caution": "Some of these results are doubtful; see the notes after them.", "values": {"electronic_permittivity": 2.16, "refractive_index": 1.47, "principal_refractive_indices": [1.466, 1.466, 1.481], "birefringence": 0.014, "reflectance_below_the_gap": 0.036, "electronic_polarisability_Å3_per_formula_unit": 15.1, "electronic_permittivity_tensor": [[2.15, 0, 0], [0, 2.15, 0], [0, 0, 2.19]], "born_charges_e": [{"site": "K1", "mean": 1.24, "tensor": [[1.2, 0, 0], [0, 1.2, 0], [0, 0, 1.3]]}, {"site": "K2", "mean": 1.16, "tensor": [[1.12, 0, 0], [0, 1.12, 0], [0, 0, 1.24]]}, {"site": "K3", "mean": 1.17, "tensor": [[1.23, 0, 0], [0, 1.23, 0], [0, 0, 1.06]]}, {"site": "P", "mean": 3.26, "tensor": [[3.0, 0, 0], [0, 3.0, 0], [0, 0, 3.78]]}, {"site": "O1", "mean": -1.95, "tensor": [[-0.86, 0, 0], [0, -0.86, 0], [0, 0, -4.15]]}, {"site": "O2", "mean": -1.55, "tensor": [[-1.2, 0, 0], [0, -2.11, -0.24], [0, -0.37, -1.35]]}]}, "measured": ["Measured on K4P2O7 (phase not stated): refractive index 1.495 (at 589 nm, in the basal plane).", "Measured on K4P2O7 (phase not stated): refractive index 1.502 (at 589 nm, along c)."], "structure": {"cell": {"a": 5.917, "c": 14.882}, "sites": [["K", "2a", 0, 0, 0], ["K", "2b", 0, 0, 0.25], ["K", "4f", "1/3", "2/3", 0.5794], ["P", "4f", "1/3", "2/3", 0.1421], ["O", "2c", "1/3", "2/3", 0.25], ["O", "12k", 0.1909, 0.3818, 0.1136]], "relaxed_in": "r²SCAN", "starting_structure": "a measured one from the Crystallography Open Database"}, "ground_state": {"method": "r²SCAN", "program": "dft", "energy_above_hull_meV_per_atom": 23, "magnetic_order": "none"}, "notes_on_the_results": {"notes": ["The structure's stability wasn't tested in HSE06. In r²SCAN a vibration at Γ is imaginary, at 131i cm⁻¹.", "The remaining notes are on the crystal's structure and ground state.", "The crystal lies 23 meV per atom above another structure of this formula, one built by analogy with a form of K₃LiP₂O₇, in space group C2."]}, "run_times": {"this_property": ["HSE06 single point (26 atoms, 9 k-points): 12 s on 16 vCPUs (AMD EPYC).", "HSE06 DFPT permittivity and Born charges with their ground state (26 atoms, 9 k-points, further k-points of its own for the field's response): 56 s on 16 vCPUs (AMD EPYC).", "Together these used 18 vCPU-minutes."]}}